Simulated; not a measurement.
{"formula": "Rb2NpS3", "space_group": "C2/m", "property": "effective masses", "method": {"name": "r²SCAN+rVV10 without spin–orbit coupling or phonons, as the bare bands' conductivity masses, averaged over each edge's carriers at 300 K", "program": "The DFT code and BoltzTraP2 26.3.1"}, "notes": ["A carrier's mass is the harmonic mean over directions.", "The distance to the next band is the least at one k-point, among the states within 0.1 eV of the edge.", "The moments are held in their order, which a real crystal may have lost at 300 K. Another order, even of nearly the same energy, can halve or double a heavy mass.", "Values are capped at 50 mₑ. A heavier mass is only rough, and the interpolation's noise can make it far too light.", "In reality an actinide's 5f bands are much changed by spin–orbit coupling and by correlation, which are left out, so the figures for any edge that is made of them are only a rough guide.", "The remaining notes are on the crystal's structure and ground state.", "A partly filled 5f shell has several states in r²SCAN, and a calculation can end in one that is up to 0.1 eV per atom above the lowest, with another gap and another ranking of the magnetic orders.", "The ground state's moments on neptunium are the spins alone, without the orbital moments that spin–orbit coupling brings. The real moments on neptunium, and their order, may be quite different, or they may vanish.", "r²SCAN puts the filled 5f levels of neptunium too high and the empty ones too low, so the real gap may be much wider than r²SCAN's.", "With spin–orbit coupling a gap in r²SCAN+rVV10 is usually too narrow, so it needn't be nearer the real one than the gap without.", "r²SCAN+rVV10 can choose the wrong magnetic order, or give one to a crystal that really has none."], "caution": "Some of these results are doubtful; see the notes after them.", "values": {"electron_mass_mₑ": 16, "electron_masses_by_direction_mₑ": {"along a": 5.7, "along b": "over 50", "normal to the ab plane": "over 50"}, "electron_density_of_states_mass_mₑ": 16, "effective_density_of_conduction_states_at_300_K_per_cm3": 1.5e+21, "distance_to_the_next_conduction_band_of_its_spin_eV": 0.0, "hole_mass_mₑ": 12, "hole_masses_by_direction_mₑ": {"at 5° from the normal to the bc plane": 5.4, "at 5° from c": 22, "along b": "over 50"}, "hole_density_of_states_mass_mₑ": 10, "effective_density_of_valence_states_at_300_K_per_cm3": 8.5e+20, "distance_to_the_next_valence_band_of_its_spin_eV": 0.0}, "structure": {"cell": {"a": 7.353, "b": 12.687, "c": 7.98, "beta": 108.04}, "sites": [["Rb", "2a", 0, 0, 0], ["Rb", "2d", 0, 0.5, 0.5], ["Rb", "4g", 0, 0.3499, 0], ["Np", "4h", 0, 0.168, 0.5], ["S", "4i", 0.1838, 0, 0.6946], ["S", "8j", 0.2388, 0.1925, 0.2988]], "relaxed_in": "r²SCAN+rVV10", "starting_structure": "a calculated one from the Alexandria database"}, "ground_state": {"method": "r²SCAN+rVV10", "program": "dft", "energy_above_hull_meV_per_atom": 0, "magnetic_order": "antiferromagnetic"}, "notes_on_the_results": {"notes": ["Electrons: 5.68 mₑ along a, 130 along b and 240 normal to the ab plane, with a harmonic mean of 16.0. Their density-of-states mass, with all bands and valleys, is 15.5 mₑ. At the edge's own wavevector, the next band of its spin lies 0.02 eV higher. Among the states within 0.1 eV of the edge, that vertical distance falls to zero.", "Holes: 5.36 mₑ at 5° from the normal to the bc plane, 22.1 at 5° from c and 91 along b, with a harmonic mean of 12.4. Their density-of-states mass, with all bands and valleys, is 10.5 mₑ. At the edge's own wavevector, the next band of its spin lies 0.06 eV lower. Among the states within 0.1 eV of the edge, that vertical distance falls to zero.", "The gap of these bands, 1.20 eV, is well under HSE06's, 2.57, so their edges may be other states than the real ones, or have other shapes.", "The magnetic cell is twice as large as the crystal's primitive cell. That folds the bands, so the next band can be the same one, brought from another wavevector.", "A check of the slopes at some points suggests that the interpolation makes the holes about 7% too light."], "on_the_method": {"known_error": "We have no test on magnets or on bands as narrow as its electrons' and holes', whose masses depend strongly on the functional, and whose real carriers often hop as small polarons."}}, "run_times": {"this_property": ["r²SCAN+rVV10 single point with band energies, 6 runs (24 atoms, 60 k-points, spin-polarised): from 2.0 min (bands at 2 k-points) to 8.0 min (bands at 320 k-points) on 16 vCPUs (Intel Xeon), summing to 27 min.", "BoltzTraP2, band interpolation and Boltzmann transport (24 atoms, 24 bands, 262 irreducible k-points): 4 s on 4 vCPUs (AMD EPYC).", "Together these used 7.3 vCPU-hours."]}}